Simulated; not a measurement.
{"formula": "Ru3Ir", "space_group": "P6_3/mmc", "property": "relaxed structure and formation energy", "method": {"name": "r²SCAN", "program": "dft", "known_error": "On alloys and other crystals with few anions or none in our tests, it missed measured formation enthalpies by 0.05 eV per atom and volumes by 1.5% on average. Its competing phases and elements may have used one too. Put on one zero, their energies agreed within 0.13 meV per atom in nine of ten, but about one magnetic run in fifty ended in another state."}, "notes": ["A learned potential took the relaxation's first steps, and DFT finished it. No distortion of lower symmetry was looked for, except any that an order of spins or orbitals brings, so the crystal may be unstable against one.", "The values with spin–orbit coupling rest on a further run, with no atom moved. All the others leave it out.", "The hull is built from a list of measured and predicted phases of these elements, in the same method. Most of those were relaxed by a learned potential and then loosely by DFT, which in a few left the potential's cell as it was.", "In our tests the cohesive energies of 22 transition metals missed by 0.4 eV per atom on average, and a compound carries its elements' errors in proportion.", "The states at the Fermi level are averaged over about 0.1 eV.", "The formation energy is relative to hcp Ru and fcc Ir.", "Our list of phases has no other structure of this formula, so none was compared.", "The relaxed crystal is itself among the listed phases, one from the Materials Project."], "values": {"formation_energy_eV_per_atom": -0.059, "energy_above_hull_meV_per_atom": 0, "cohesive_energy_eV_per_atom": 6.56, "band_gap_eV": 0.0, "states_at_fermi_level_per_eV_per_atom": 0.74, "unenhanced_sommerfeld_coefficient_mJ_per_K2_per_mol_of_atoms": 1.75, "density_g_per_cm3": 15.06, "volume_Å3_per_atom": 13.65, "magnetic_order": "none", "formation_energy_with_spin_orbit_eV_per_atom": -0.062, "band_gap_with_spin_orbit_eV": 0.0, "states_at_fermi_level_with_spin_orbit_per_eV_per_atom": 0.76, "dimensions_of_bonding": 3, "is_polar": false, "nearest_neighbours_Å": {"Ru–Ru": 2.65, "Ru–Ir": 2.66}, "neighbours": {"Ru": "8 Ru (4 at 2.65, 2 at 2.70 and 2 at 2.73 Å) and 4 Ir (2 at 2.66 and 2 at 2.71 Å) [anticuboctahedron]", "Ir": "12 Ru (6 at 2.66 and 6 at 2.71 Å) [anticuboctahedron]"}, "shortest_distances_of_other_pairs_Å": {"Ir–Ir": 3.79}, "lowest_mixture_of_other_formulas": [{"formula": "Ru5Ir", "space_group": "P-62m", "share_of_atoms": 0.5, "formation_energy_eV_per_atom": -0.039, "structure_is_from": "Alexandria"}, {"formula": "Ru2Ir", "space_group": "Cmcm", "share_of_atoms": 0.5, "formation_energy_eV_per_atom": -0.057, "structure_is_from": "Alexandria"}], "energy_above_that_mixture_meV_per_atom": -10}, "structure": {"cell": {"a": 5.425, "c": 4.285}, "sites": [["Ru", "6h", 0.8342, 0.6684, 0.25], ["Ir", "2c", "1/3", "2/3", 0.25]], "relaxed_in": "r²SCAN", "before_relaxation": {"source": "a calculated one from the Materials Project", "space_group": "P6_3/mmc", "cell": {"a": 5.425, "c": 4.308}, "sites": [["Ru", "6h", 0.8342, 0.6684, 0.25], ["Ir", "2c", "1/3", "2/3", 0.25]]}}, "notes_on_the_results": {"notes": ["No lower state came from starting with parallel or opposed spins."]}, "run_times": {"relaxation_and_ground_state": ["r²SCAN single point, 12 runs: from 4 s (8 atoms, 392 k-points, light settings) to 50 s (8 atoms, 392 k-points, spin-polarised, light settings) on 4 vCPUs, summing to 3.8 min.", "r²SCAN relaxation, 2 runs (8 atoms): 12 s (441 k-points, 7 steps) and 14 s (972 k-points, 4 steps) on 4 vCPUs (Intel Xeon).", "r²SCAN single point with band energies (8 atoms, 576 k-points, bands at 166 k-points): 27 s on 4 vCPUs (Intel Xeon Platinum 8259CL).", "r²SCAN single point with density of states (8 atoms, 189 k-points, 1,512-point k-mesh for the density of states): 7 s on 4 vCPUs (AMD EPYC 9R45).", "r²SCAN+SOC single point with density of states (8 atoms, 189 k-points, 1,512-point k-mesh for the density of states): 24 s on 4 vCPUs (AMD EPYC).", "Together these used 21 vCPU-minutes."]}}